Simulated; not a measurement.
{"formula": "SrNiCoF6", "space_group": "P-31c", "property": "Bader charges", "method": {"name": "r²SCAN+U (U = 2.4 eV on Ni and 2.3 eV on Co), with Bader's analysis of the density", "program": "our DFT code", "known_error": "In our tests on over 100 crystals, our DFT code's and VASP's mean charges of an element differed by 0.01 e in the median, and by about 0.3 e at most, in perchlorates, where our DFT code's match a calculation with all the electrons."}, "notes": ["A Bader charge is not an oxidation state: in a salt it's usually smaller, and in an alloy it also counts how the atoms share the space.", "Our own script averages the atoms' charges, and gives any maximum of the density on a bond between two like atoms of a non-metal or metalloid to those atoms.", "The remaining notes are on the crystal's structure and ground state.", "In our tests on five chlorides and bromides, the gap in r²SCAN with a U was up to 1.5 eV too narrow. We have tested no fluoride, whose gap may be several eV too narrow.", "r²SCAN+U can choose the wrong magnetic order, or give one to a crystal that really has none."], "caution": "The crystal's structure or ground state is in some doubt; see the notes after the results.", "structure": {"cell": {"a": 5.31, "c": 10.403}, "sites": [["Sr", "2b", 0, 0, 0], ["Ni", "2c", "1/3", "2/3", 0.25], ["Co", "2d", "2/3", "1/3", 0.25], ["F", "12i", 0.0049, 0.363, 0.1441]], "relaxed_in": "r²SCAN+U (U = 2.4 eV on Ni and 2.3 eV on Co)", "starting_structure": "a calculated one from the Alexandria database"}, "values": {"mean_charges_e": {"Sr": 1.75, "Ni": 1.49, "Co": 1.54, "F": -0.8}, "mean_basin_volumes_Å3": {"Sr": 17.6, "Ni": 8.8, "Co": 9.2, "F": 15.2}}, "ground_state": {"method": "r²SCAN+U", "program": "our DFT code", "energy_above_hull_meV_per_atom": 21, "magnetic_order": "ferromagnetic", "kind_of_order_is_decided_in_this_method": false}, "notes_on_the_results": {"notes": ["The remaining notes are on the crystal's structure and ground state.", "The magnetic order is undecided, since the lowest states are too close to rank with confidence."]}, "run_times": {"this_property": ["Our DFT code, r²SCAN+U single point with Bader charges (18 atoms, 196 k-points, spin-polarised): 18 s on 16 vCPUs (AMD EPYC)."]}}